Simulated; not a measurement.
{"formula": "LaCrAl4", "space_group": "Pmma", "property": "plasma frequency and Fermi velocity", "method": {"name": "r²SCAN", "program": "The DFT code and BoltzTraP2 26.3.1", "known_error": "In our tests on 28 metals, its plasma frequencies missed the measured ones by 13% in the median and were mostly too high, most of all in the magnets Fe and FeSn, at 1.7 and 2.6 times the measured."}, "notes": ["BoltzTraP2 interpolated the bands from 1050 irreducible k-points. The sums over the Fermi surface are at 300 K, without spin–orbit coupling. The plasma frequency is Drude's, unscreened. All electrons are taken to have one mean free path λ, which isn't calculated. Correlations that make electrons heavier are left out.", "These are the figures of the magnetic order that is given, and can change much with that order.", "The remaining notes are on the crystal's structure and ground state.", "r²SCAN puts the magnetic metals Cr, Fe and Co too low in energy beside many of their compounds, so one that has been made can seem unstable, most of all where that element is among its competing phases.", "r²SCAN can give a metal moments that are too large, or that the real one lacks, and can choose the wrong order."], "structure": {"cell": {"a": 7.912, "b": 4.184, "c": 7.046}, "sites": [["La", "2e", 0.25, 0, 0.3768], ["Cr", "2e", 0.25, 0, 0.7956], ["Al", "2a", 0, 0, 0], ["Al", "2f", 0.25, 0.5, 0.0381], ["Al", "4j", 0.0605, 0.5, 0.706]], "relaxed_in": "r²SCAN", "starting_structure": "a calculated one from the Alexandria database"}, "values": {"plasma_frequency_eV": 2.54, "rms_fermi_velocity_1e5_m_per_s": 4.14, "resistivity_times_mean_free_path_1e-16_ohm_m2": 35.6, "lowest_plasma_frequency_eV": 2.39, "highest_plasma_frequency_eV": 2.63, "resistivity_times_mean_free_path_along_best_axis_1e-16_ohm_m2": 32.5, "resistivity_times_mean_free_path_along_worst_axis_1e-16_ohm_m2": 38.5, "spin_polarisation_of_current_percent": -11}, "ground_state": {"method": "r²SCAN", "program": "dft", "energy_above_hull_meV_per_atom": 95, "magnetic_order": "ferromagnetic"}, "notes_on_the_results": {"notes": ["The plasma frequency is 2.63 eV along b, 2.59 along c and 2.39 along a, with a root mean square of 2.54.", "The resistivity times λ is 32.5 × 10⁻¹⁶ Ω m² along b, 36.4 along a and 38.5 along c, with a harmonic mean of 35.6.", "The mean plasma frequency is 1.69 eV for the majority spin and 1.89 eV for the minority spin, which add in squares. In these sums the two spins have 0.05 and 0.23 states per eV and atom, with root-mean-square velocities of 6.31 and 3.43 × 10⁵ m/s. With one relaxation time, the current's spin polarisation is 11%, in favour of the minority spin."]}, "run_times": {"this_property": ["r²SCAN single point with band energies, 8 runs (12 atoms, 400 k-points, spin-polarised): from 16 s (bands at 69 k-points) to 42 s (bands at 320 k-points) on 16 vCPUs, summing to 3.6 min.", "BoltzTraP2, band interpolation and Boltzmann transport, 4 runs (12 atoms, 13 bands): from 5 s (69 irreducible k-points) to 11 s (1,050 irreducible k-points) on 4 vCPUs (Intel Xeon), summing to 30 s.", "Together these used 60 vCPU-minutes."]}}